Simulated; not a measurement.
{"material": "K(110) on BeO(11−20) (wurtzite structure)", "family": "metal films on oxides and halides", "design": {"metal": "K(110)", "substrate": "BeO(11-20)"}, "interface": "K(110) on BeO(11−20) (wurtzite structure)", "metal_structure": "bcc", "model": "A clean film on a clean face, at 0 K. It is strained to a common cell with at least six of its atoms to a layer, and never to a smaller one or a multiple of that, even where the two lattices match, so it usually meets the face at many different sites. The work of adhesion is the work to part them, or twice the metal's surface energy if that is less. The contact angle follows from it by the Young–Dupré equation.", "method": "r²SCAN+rVV10 with PAW at 450 eV, in the DFT code. The learned potential PET-MAD searched for the face's reconstruction and the film's placing, and DFT relaxed the lowest that it found, with the ceramic's lower half held and the film's outer layers rigid. There is no dipole correction. Each material's crystal and surface energy, and an insulator's band edges, were calculated once beforehand, and aren't among this design's timed runs.", "check_against_measurements": {"summary": "The work of adhesion was compared with published wetting, mostly read at second hand (Harding 1970, Ogino 1973, Li 1992, Gladkikh 2015, and others). Nearly all is of liquid drops, whose works were divided by 0.78, the median ratio of the liquids' measured tensions to the calculated surface energies. On 46 pairs, changes were 0.73 J/m² off, against 0.84 for predicting none, but changes of substrate alone were no better than predicting none, and Fe, Co and Ni on silica came out about 1 J/m² too low. So the least change is supported only for a change of metal. A single contact angle, fitted to all pairs, does better, at 0.60. Pairs that reacted in the laboratory were left out, though some are allowed here, such as Ti on MgO. The angle was not scored, and the height and the barrier are unchecked. Three pairs that were found later, on Y₂O₃ and BaTiO₃, were missed by 0.4 to 0.6 J/m², and leave those figures nearly as they are. Only 16 of the listed crystals were compared, so the rest are unchecked, as are films of Sb, Bi and compounds.", "properties": {"work of adhesion": {"bar": "missed, with an error in a change of 0.73 J/m² where at most 0.45 was allowed, and 73% of signs right where 80% were needed", "least_change_taken_as_resolved": "0.8 J/m²"}}, "failed": {"a work of adhesion's change between two substrates": "an error in a change of 0.68 J/m², against a bar of 0.45 and 0.60 for predicting no change"}}, "caution": "Some of these results are doubtful; see the notes after them.", "work_of_adhesion_J_per_m2": 0.18, "work_to_part_J_per_m2": 0.18, "work_to_part_before_sides_relax_J_per_m2": 0.2, "work_to_part_by_PET_MAD_J_per_m2": 0.49, "given_back_as_sides_relax_J_per_m2": {"film": 0.01, "ceramic": 0.01}, "contact_angle_degrees": 69, "metal_surface_energy_J_per_m2": 0.13, "ceramic_surface_energy_mean_of_both_faces_J_per_m2": 1.84, "first_layer_above_highest_ceramic_atom_angstrom": 2.93, "first_layer_to_nearest_ceramic_atom": {"K–Be": {"least_angstrom": 3.39, "mean_angstrom": 3.57, "film_atoms": 7, "film_atoms_near_the_least": 6, "near_means_within_angstrom": 0.35}, "K–O": {"least_angstrom": 2.98, "mean_angstrom": 3.09, "film_atoms": 7, "film_atoms_near_the_least": 6, "near_means_within_angstrom": 0.35}}, "in_the_top_angstrom_of_a_cell_of_the_bare_face": "2 O and 2 Be", "area_angstrom2": 142.1, "film_principal_strains": [0.0367, -0.0148], "angle_as_laid_between_film_shortest_in_plane_bond_and_face_shortest_repeat_degrees": 16.9, "k_mesh": [6, 1, 1], "electron_barrier_with_HSE06_edges_eV": 3.01, "ceramic_HSE06_gap_on_its_mesh_eV": 9.63, "barrier_range_over_the_middle_atoms_eV": 0.26, "barrier_definition": "The bulk's HSE06 conduction edge, lined up on the electrostatic potential at the slab's middle atoms, less the slab's r²SCAN+rVV10 Fermi level. The range is the span of those atoms' line-ups. That span is between single sites of a thin, relaxed slab, and isn't the mean's error. In 173 test designs the innermost atoms alone moved the mean by at most about 0.25 eV.", "bulk_HSE06_and_r2SCAN_edges_seconds_on_16_CPUs": 11, "structure_relaxed_by_PET_MAD": {"cell_angstrom": [[-4.653, 0.0, 0.0], [0.0, -30.537, 0.0], [0.0, 0.0, 33.046]], "elements": ["Be", "Be", "Be", "Be", "Be", "Be", "Be", "O", "O", "O", "O", "O", "O", "O", "Be", "Be", "Be", "Be", "Be", "Be", "Be", "O", "O", "O", "O", "O", "O", "O", "Be", "Be", "Be", "Be", "Be", "Be", "Be", "Be", "Be", "Be", "Be", "Be", "Be", "Be", "O", "O", "O", "O", "O", "O", "O", "O", "O", "O", "O", "O", "O", "O", "Be", "Be", "Be", "Be", "Be", "Be", "Be", "O", "O", "O", "O", "O", "O", "O", "Be", "Be", "Be", "Be", "Be", "Be", "Be", "O", "O", "O", "O", "O", "O", "O", "Be", "Be", "Be", "Be", "Be", "Be", "Be", "Be", "Be", "Be", "Be", "Be", "Be", "Be", "O", "O", "O", "O", "O", "O", "O", "O", "O", "O", "O", "O", "O", "O", "Be", "Be", "Be", "Be", "Be", "Be", "Be", "Be", "Be", "Be", "Be", "Be", "Be", "Be", "O", "O", "O", "O", "O", "O", "O", "O", "O", "O", "O", "O", "O", "O", "Be", "Be", "Be", "Be", "Be", "Be", "Be", "O", "O", "O", "O", "O", "O", "O", "Be", "Be", "Be", "Be", "Be", "Be", "Be", "O", "O", "O", "O", "O", "O", "O", "Be", "Be", "Be", "Be", "Be", "Be", "Be", "Be", "Be", "Be", "Be", "Be", "Be", "Be", "O", "O", "O", "O", "O", "O", "O", "O", "O", "O", "O", "O", "O", "O", "K", "K", "K", "K", "K", "K", "K", "K", "K", "K", "K", "K", "K", "K", "K", "K", "K", "K", "K", "K", "K", "K", "K", "K", "K", "K", "K", "K"], "positions_angstrom": [[-1.718, -24.104, 5.68], [-1.718, -19.742, 5.68], [-1.718, -15.38, 5.68], [-1.718, -11.017, 5.68], [-1.718, -6.655, 5.68], [-1.718, -2.292, 5.68], [-1.718, -28.467, 5.68], [-1.571, -25.607, 5.5], [-1.571, -21.245, 5.5], [-1.571, -16.882, 5.5], [-1.571, -12.52, 5.5], [-1.571, -8.158, 5.5], [-1.571, -3.795, 5.5], [-1.571, -29.97, 5.5], [-2.934, -21.923, 5.682], [-2.934, -17.561, 5.682], [-2.934, -13.198, 5.682], [-2.934, -8.836, 5.682], [-2.934, -4.474, 5.682], [-2.934, -0.111, 5.682], [-2.934, -26.286, 5.682], [-3.082, -23.426, 5.502], [-3.082, -19.064, 5.502], [-3.082, -14.701, 5.502], [-3.082, -10.339, 5.502], [-3.082, -5.976, 5.502], [-3.082, -1.614, 5.502], [-3.082, -27.788, 5.502], [-0.76, -21.812, 6.768], [-0.76, -17.45, 6.768], [-0.76, -13.087, 6.768], [-0.76, -8.725, 6.768], [-0.76, -4.362, 6.768], [-0.76, -0.0, 6.768], [-0.76, -26.175, 6.768], [-3.893, -23.994, 6.768], [-3.893, -19.631, 6.768], [-3.893, -15.269, 6.768], [-3.893, -10.906, 6.768], [-3.893, -6.544, 6.768], [-3.893, -2.181, 6.768], [-3.893, -28.356, 6.768], [-0.779, -23.461, 6.8], [-0.779, -19.098, 6.8], [-0.779, -14.736, 6.8], [-0.779, -10.373, 6.8], [-0.779, -6.011, 6.8], [-0.779, -1.648, 6.8], [-0.779, -27.823, 6.8], [-3.874, -25.642, 6.801], [-3.874, -21.279, 6.801], [-3.874, -16.917, 6.801], [-3.874, -12.554, 6.801], [-3.874, -8.192, 6.801], [-3.874, -3.83, 6.801], [-3.874, -30.004, 6.801], [-1.554, -24.001, 8.177], [-1.554, -19.639, 8.177], [-1.554, -15.276, 8.177], [-1.554, -10.914, 8.177], [-1.554, -6.552, 8.177], [-1.554, -2.189, 8.177], [-1.554, -28.364, 8.177], [-1.545, -25.647, 8.163], [-1.545, -21.285, 8.163], [-1.545, -16.922, 8.163], [-1.545, -12.56, 8.163], [-1.545, -8.197, 8.163], [-1.545, -3.835, 8.163], [-1.545, -30.01, 8.163], [-3.098, -21.82, 8.178], [-3.098, -17.458, 8.178], [-3.098, -13.096, 8.178], [-3.098, -8.733, 8.178], [-3.098, -4.371, 8.178], [-3.098, -0.008, 8.178], [-3.098, -26.183, 8.178], [-3.108, -23.466, 8.164], [-3.108, -19.104, 8.164], [-3.108, -14.741, 8.164], [-3.108, -10.379, 8.164], [-3.108, -6.016, 8.164], [-3.108, -1.654, 8.164], [-3.108, -27.828, 8.164], [-0.776, -21.817, 9.509], [-0.776, -17.455, 9.509], [-0.776, -13.092, 9.509], [-0.776, -8.73, 9.509], [-0.776, -4.368, 9.509], [-0.776, -0.005, 9.509], [-0.776, -26.18, 9.509], [-3.878, -23.998, 9.509], [-3.878, -19.636, 9.509], [-3.878, -15.274, 9.509], [-3.878, -10.911, 9.509], [-3.878, -6.549, 9.509], [-3.878, -2.186, 9.509], [-3.878, -28.361, 9.509], [-0.776, -23.465, 9.509], [-0.776, -19.102, 9.509], [-0.776, -14.74, 9.509], [-0.776, -10.378, 9.509], [-0.776, -6.015, 9.509], [-0.776, -1.653, 9.509], [-0.776, -27.827, 9.509], [-3.878, -25.646, 9.509], [-3.878, -21.284, 9.509], [-3.878, -16.921, 9.509], [-3.878, -12.559, 9.509], [-3.878, -8.196, 9.509], [-3.878, -3.834, 9.509], [-3.878, -30.008, 9.509], [-3.098, -21.822, 10.805], [-3.1, -17.459, 10.805], [-3.102, -13.098, 10.805], [-3.099, -8.733, 10.806], [-3.099, -4.369, 10.806], [-3.101, -0.01, 10.806], [-3.099, -26.184, 10.804], [-1.555, -24.005, 10.806], [-1.554, -19.638, 10.804], [-1.555, -15.278, 10.806], [-1.557, -10.917, 10.805], [-1.554, -6.548, 10.805], [-1.555, -2.187, 10.806], [-1.557, -28.366, 10.806], [-3.106, -23.46, 10.889], [-3.105, -19.1, 10.885], [-3.106, -14.737, 10.886], [-3.108, -10.373, 10.89], [-3.106, -6.012, 10.886], [-3.106, -1.65, 10.884], [-3.107, -27.824, 10.887], [-1.545, -25.644, 10.88], [-1.546, -21.28, 10.888], [-1.548, -16.919, 10.892], [-1.55, -12.556, 10.889], [-1.546, -8.192, 10.889], [-1.547, -3.83, 10.891], [-1.55, -30.006, 10.89], [-3.9, -23.994, 12.24], [-3.894, -19.629, 12.237], [-3.898, -15.269, 12.237], [-3.905, -10.903, 12.241], [-3.896, -6.537, 12.237], [-3.896, -2.176, 12.237], [-3.905, -28.354, 12.237], [-3.872, -25.633, 12.225], [-3.869, -21.273, 12.235], [-3.873, -16.911, 12.232], [-3.882, -12.544, 12.229], [-3.87, -8.183, 12.235], [-3.871, -3.822, 12.234], [-3.88, -29.996, 12.23], [-0.748, -21.816, 12.227], [-0.752, -17.453, 12.237], [-0.76, -13.091, 12.238], [-0.749, -8.725, 12.229], [-0.75, -4.361, 12.235], [-0.758, -0.0, 12.241], [-0.752, -26.176, 12.233], [-0.782, -23.455, 12.238], [-0.777, -19.096, 12.234], [-0.78, -14.734, 12.234], [-0.785, -10.368, 12.239], [-0.779, -6.005, 12.234], [-0.779, -1.644, 12.234], [-0.786, -27.821, 12.23], [-2.908, -21.942, 13.272], [-2.914, -17.579, 13.27], [-2.926, -13.218, 13.262], [-2.905, -8.85, 13.271], [-2.91, -4.486, 13.275], [-2.921, -0.126, 13.266], [-2.902, -26.304, 13.251], [-1.751, -24.13, 13.273], [-1.741, -19.766, 13.272], [-1.741, -15.401, 13.276], [-1.756, -11.039, 13.274], [-1.744, -6.671, 13.273], [-1.742, -2.307, 13.276], [-1.75, -28.48, 13.276], [-3.087, -23.422, 13.568], [-3.074, -19.064, 13.549], [-3.076, -14.701, 13.548], [-3.088, -10.33, 13.566], [-3.078, -5.971, 13.551], [-3.077, -1.61, 13.544], [-3.093, -27.783, 13.555], [-1.566, -25.615, 13.542], [-1.558, -21.256, 13.566], [-1.566, -16.892, 13.575], [-1.583, -12.527, 13.567], [-1.557, -8.162, 13.569], [-1.561, -3.8, 13.575], [-1.579, -29.97, 13.575], [-6.414, -43.69, 16.42], [-5.308, -39.4, 16.083], [-5.668, -34.997, 16.291], [-6.316, -30.419, 16.449], [-4.063, -26.507, 16.485], [-5.401, -22.078, 16.092], [-5.912, -48.155, 16.347], [-3.932, -46.13, 19.95], [-4.98, -41.732, 20.098], [-7.543, -37.48, 19.764], [-3.59, -33.031, 19.912], [-4.425, -28.724, 20.254], [-6.284, -24.435, 20.04], [-3.252, -20.082, 19.757], [-7.148, -43.96, 23.797], [-3.824, -39.598, 23.797], [-5.154, -35.236, 23.797], [-6.483, -30.873, 23.797], [-3.159, -26.511, 23.797], [-4.489, -22.148, 23.797], [-5.819, -48.323, 23.797], [-4.157, -46.142, 27.546], [-5.486, -41.779, 27.546], [-6.816, -37.417, 27.546], [-3.492, -33.054, 27.546], [-4.821, -28.692, 27.546], [-6.151, -24.33, 27.546], [-2.827, -19.967, 27.546]]}, "structure_relaxed_by_DFT": {"cell_angstrom": [[-4.653, 0.0, 0.0], [0.0, -30.537, 0.0], [0.0, 0.0, 33.046]], "elements": ["Be", "Be", "Be", "Be", "Be", "Be", "Be", "O", "O", "O", "O", "O", "O", "O", "Be", "Be", "Be", "Be", "Be", "Be", "Be", "O", "O", "O", "O", "O", "O", "O", "Be", "Be", "Be", "Be", "Be", "Be", "Be", "Be", "Be", "Be", "Be", "Be", "Be", "Be", "O", "O", "O", "O", "O", "O", "O", "O", "O", "O", "O", "O", "O", "O", "Be", "Be", "Be", "Be", "Be", "Be", "Be", "O", "O", "O", "O", "O", "O", "O", "Be", "Be", "Be", "Be", "Be", "Be", "Be", "O", "O", "O", "O", "O", "O", "O", "Be", "Be", "Be", "Be", "Be", "Be", "Be", "Be", "Be", "Be", "Be", "Be", "Be", "Be", "O", "O", "O", "O", "O", "O", "O", "O", "O", "O", "O", "O", "O", "O", "Be", "Be", "Be", "Be", "Be", "Be", "Be", "Be", "Be", "Be", "Be", "Be", "Be", "Be", "O", "O", "O", "O", "O", "O", "O", "O", "O", "O", "O", "O", "O", "O", "Be", "Be", "Be", "Be", "Be", "Be", "Be", "O", "O", "O", "O", "O", "O", "O", "Be", "Be", "Be", "Be", "Be", "Be", "Be", "O", "O", "O", "O", "O", "O", "O", "Be", "Be", "Be", "Be", "Be", "Be", "Be", "Be", "Be", "Be", "Be", "Be", "Be", "Be", "O", "O", "O", "O", "O", "O", "O", "O", "O", "O", "O", "O", "O", "O", "K", "K", "K", "K", "K", "K", "K", "K", "K", "K", "K", "K", "K", "K", "K", "K", "K", "K", "K", "K", "K", "K", "K", "K", "K", "K", "K", "K"], "positions_angstrom": [[-1.718, -24.104, 5.68], [-1.718, -19.742, 5.68], [-1.718, -15.38, 5.68], [-1.718, -11.017, 5.68], [-1.718, -6.655, 5.68], [-1.718, -2.292, 5.68], [-1.718, -28.467, 5.68], [-1.571, -25.607, 5.5], [-1.571, -21.245, 5.5], [-1.571, -16.882, 5.5], [-1.571, -12.52, 5.5], [-1.571, -8.158, 5.5], [-1.571, -3.795, 5.5], [-1.571, -29.97, 5.5], [-2.934, -21.923, 5.682], [-2.934, -17.561, 5.682], [-2.934, -13.198, 5.682], [-2.934, -8.836, 5.682], [-2.934, -4.474, 5.682], [-2.934, -0.111, 5.682], [-2.934, -26.286, 5.682], [-3.082, -23.426, 5.502], [-3.082, -19.064, 5.502], [-3.082, -14.701, 5.502], [-3.082, -10.339, 5.502], [-3.082, -5.976, 5.502], [-3.082, -1.614, 5.502], [-3.082, -27.788, 5.502], [-0.76, -21.812, 6.768], [-0.76, -17.45, 6.768], [-0.76, -13.087, 6.768], [-0.76, -8.725, 6.768], [-0.76, -4.362, 6.768], [-0.76, 0.0, 6.768], [-0.76, -26.175, 6.768], [-3.893, -23.994, 6.768], [-3.893, -19.631, 6.768], [-3.893, -15.269, 6.768], [-3.893, -10.906, 6.768], [-3.893, -6.544, 6.768], [-3.893, -2.181, 6.768], [-3.893, -28.356, 6.768], [-0.779, -23.461, 6.8], [-0.779, -19.098, 6.8], [-0.779, -14.736, 6.8], [-0.779, -10.373, 6.8], [-0.779, -6.011, 6.8], [-0.779, -1.648, 6.8], [-0.779, -27.823, 6.8], [-3.874, -25.642, 6.801], [-3.874, -21.279, 6.801], [-3.874, -16.917, 6.801], [-3.874, -12.554, 6.801], [-3.874, -8.192, 6.801], [-3.874, -3.83, 6.801], [-3.874, -30.004, 6.801], [-1.554, -24.001, 8.177], [-1.554, -19.639, 8.177], [-1.554, -15.276, 8.177], [-1.554, -10.914, 8.177], [-1.554, -6.552, 8.177], [-1.554, -2.189, 8.177], [-1.554, -28.364, 8.177], [-1.545, -25.647, 8.163], [-1.545, -21.285, 8.163], [-1.545, -16.922, 8.163], [-1.545, -12.56, 8.163], [-1.545, -8.197, 8.163], [-1.545, -3.835, 8.163], [-1.545, -30.01, 8.163], [-3.098, -21.82, 8.178], [-3.098, -17.458, 8.178], [-3.098, -13.096, 8.178], [-3.098, -8.733, 8.178], [-3.098, -4.371, 8.178], [-3.098, -0.008, 8.178], [-3.098, -26.183, 8.178], [-3.108, -23.466, 8.164], [-3.108, -19.104, 8.164], [-3.108, -14.741, 8.164], [-3.108, -10.379, 8.164], [-3.108, -6.016, 8.164], [-3.108, -1.654, 8.164], [-3.108, -27.828, 8.164], [-0.776, -21.817, 9.509], [-0.776, -17.455, 9.509], [-0.776, -13.092, 9.509], [-0.776, -8.73, 9.509], [-0.776, -4.368, 9.509], [-0.776, -0.005, 9.509], [-0.776, -26.18, 9.509], [-3.878, -23.998, 9.509], [-3.878, -19.636, 9.509], [-3.878, -15.274, 9.509], [-3.878, -10.911, 9.509], [-3.878, -6.549, 9.509], [-3.878, -2.186, 9.509], [-3.878, -28.361, 9.509], [-0.776, -23.465, 9.509], [-0.776, -19.102, 9.509], [-0.776, -14.74, 9.509], [-0.776, -10.378, 9.509], [-0.776, -6.015, 9.509], [-0.776, -1.653, 9.509], [-0.776, -27.827, 9.509], [-3.878, -25.646, 9.509], [-3.878, -21.284, 9.509], [-3.878, -16.921, 9.509], [-3.878, -12.559, 9.509], [-3.878, -8.196, 9.509], [-3.878, -3.834, 9.509], [-3.878, -30.008, 9.509], [-3.097, -21.821, 10.84], [-3.1, -17.459, 10.84], [-3.102, -13.096, 10.838], [-3.096, -8.733, 10.839], [-3.098, -4.371, 10.839], [-3.101, -0.008, 10.84], [-3.097, -26.184, 10.832], [-1.553, -24.002, 10.839], [-1.553, -19.639, 10.842], [-1.554, -15.277, 10.841], [-1.555, -10.914, 10.84], [-1.552, -6.55, 10.84], [-1.554, -2.187, 10.842], [-1.555, -28.365, 10.844], [-3.105, -23.467, 10.849], [-3.107, -19.106, 10.85], [-3.108, -14.744, 10.852], [-3.108, -10.381, 10.849], [-3.105, -6.018, 10.845], [-3.108, -1.656, 10.851], [-3.108, -27.831, 10.853], [-1.545, -25.65, 10.85], [-1.543, -21.287, 10.859], [-1.545, -16.926, 10.86], [-1.549, -12.562, 10.858], [-1.542, -8.201, 10.86], [-1.544, -3.837, 10.859], [-1.547, -30.014, 10.859], [-3.887, -23.996, 12.244], [-3.887, -19.635, 12.248], [-3.89, -15.272, 12.25], [-3.891, -10.906, 12.246], [-3.883, -6.544, 12.241], [-3.888, -2.184, 12.249], [-3.894, -28.358, 12.252], [-3.872, -25.645, 12.203], [-3.869, -21.284, 12.217], [-3.875, -16.921, 12.217], [-3.884, -12.556, 12.211], [-3.864, -8.196, 12.215], [-3.871, -3.834, 12.216], [-3.881, -30.007, 12.216], [-0.755, -21.819, 12.252], [-0.761, -17.457, 12.255], [-0.768, -13.093, 12.255], [-0.751, -8.729, 12.251], [-0.757, -4.368, 12.252], [-0.766, -0.003, 12.259], [-0.756, -26.181, 12.242], [-0.773, -23.465, 12.214], [-0.775, -19.107, 12.219], [-0.777, -14.743, 12.218], [-0.777, -10.379, 12.218], [-0.773, -6.019, 12.207], [-0.775, -1.654, 12.219], [-0.781, -27.832, 12.22], [-2.945, -21.924, 13.353], [-2.952, -17.561, 13.352], [-2.962, -13.197, 13.336], [-2.932, -8.829, 13.348], [-2.946, -4.472, 13.35], [-2.957, -0.111, 13.344], [-2.931, -26.285, 13.314], [-1.7, -24.11, 13.349], [-1.702, -19.747, 13.357], [-1.703, -15.379, 13.356], [-1.706, -11.017, 13.357], [-1.695, -6.652, 13.353], [-1.701, -2.292, 13.355], [-1.704, -28.457, 13.375], [-3.07, -23.433, 13.504], [-3.07, -19.068, 13.501], [-3.073, -14.703, 13.506], [-3.073, -10.335, 13.502], [-3.067, -5.982, 13.49], [-3.069, -1.618, 13.502], [-3.082, -27.783, 13.515], [-1.567, -25.618, 13.5], [-1.562, -21.26, 13.538], [-1.571, -16.893, 13.538], [-1.587, -12.53, 13.532], [-1.551, -8.164, 13.542], [-1.565, -3.807, 13.538], [-1.584, -29.975, 13.537], [-6.434, -43.668, 16.511], [-5.261, -39.293, 16.303], [-5.687, -34.877, 16.457], [-6.275, -30.492, 16.581], [-3.935, -26.408, 16.654], [-5.566, -21.918, 16.379], [-5.789, -48.026, 16.44], [-3.88, -46.041, 20.029], [-5.074, -41.668, 20.14], [-7.321, -37.41, 19.965], [-3.535, -32.987, 20.055], [-4.629, -28.664, 20.262], [-6.325, -24.296, 20.125], [-3.228, -19.941, 19.972], [-7.146, -43.958, 23.79], [-3.823, -39.596, 23.79], [-5.152, -35.233, 23.79], [-6.482, -30.871, 23.79], [-3.158, -26.508, 23.79], [-4.487, -22.146, 23.79], [-5.817, -48.32, 23.79], [-4.155, -46.139, 27.539], [-5.484, -41.777, 27.539], [-6.814, -37.414, 27.539], [-3.49, -33.052, 27.539], [-4.82, -28.69, 27.539], [-6.149, -24.327, 27.539], [-2.825, -19.965, 27.539]]}, "notes_on_the_results": {"warnings": ["The first layer's atoms have moved sideways against one another by 0.7 Å in rms, so that layer has turned or rearranged under the rest of the film, and the results are for that structure. In PET-MAD this placing takes 0.49 J/m² to part, against a median of 0.48 for all 16."]}, "run_times": ["search of a film's placings with PET-MAD (224 atoms): 147 s on 16 vCPUs (AMD EPYC).", "r²SCAN+rVV10 relaxation of a slab, 5 runs (28 to 224 atoms): 31 to 674 s each on 16 vCPUs (AMD EPYC).", "r²SCAN+rVV10 levels of a slab (224 atoms): 149 s on 16 vCPUs (AMD EPYC)."]}